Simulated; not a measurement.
{"formula": "KSrInBr6", "space_group": "P-31c", "property": "Bader charges", "method": {"name": "r²SCAN+rVV10, with Bader's analysis of the density", "program": "our DFT code", "known_error": "In our tests on over 100 crystals, our DFT code's and VASP's mean charges of an element differed by 0.01 e in the median, and by about 0.3 e at most, in perchlorates, where our DFT code's match a calculation with all the electrons."}, "notes": ["A Bader charge is not an oxidation state: in a salt it's usually smaller, and in an alloy it also counts how the atoms share the space.", "Our own script averages the atoms' charges, and gives any maximum of the density on a bond between two like atoms of a non-metal or metalloid to those atoms.", "The remaining notes are on the crystal's structure and ground state.", "The gap of a halide in r²SCAN+rVV10 is typically 25 to 35% too narrow, by our tests."], "structure": {"cell": {"a": 7.474, "c": 13.27}, "sites": [["K", "2b", 0, 0, 0], ["Sr", "2c", "1/3", "2/3", 0.25], ["In", "2d", "2/3", "1/3", 0.25], ["Br", "12i", 0.0353, 0.3817, 0.6307]], "relaxed_in": "r²SCAN+rVV10", "starting_structure": "a calculated one from the Alexandria database"}, "values": {"mean_charges_e": {"K": 0.86, "Sr": 1.6, "In": 1.55, "Br": -0.67}, "mean_basin_volumes_Å3": {"K": 22.2, "Sr": 19.8, "In": 15.2, "Br": 42.7}}, "ground_state": {"method": "r²SCAN+rVV10", "program": "our DFT code", "energy_above_hull_meV_per_atom": 39, "magnetic_order": "none"}, "notes_on_the_results": {"notes": ["The basins leave out 2% of the cell, where the density is under 0.001 electrons per bohr³."]}, "run_times": {"this_property": ["Our DFT code, r²SCAN+rVV10 single point with Bader charges (18 atoms, 75 k-points): 14 s on 16 vCPUs (Intel Xeon)."]}}